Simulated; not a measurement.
{"title": "A matched pair for the selective deposition of Mo: MoO₂Cl₂, with no inhibitor, on Mo(110) and on Ta₂O₅", "precursor": "MoO₂Cl₂ [dichlorodioxomolybdenum]", "co-reactant": "H₂ [hydrogen]", "series": ["Selective deposition: each precursor, with no inhibitor, on two surfaces. The first is bare Mo(110), and the second is amorphous Ta₂O₅ with 4.7 OH per nm²", "Selective deposition: MoO₂Cl₂ [dichlorodioxomolybdenum], with no inhibitor, on two surfaces. The first is bare Mo(110), and the second is each member in turn"], "method": "Plane-wave PAW DFT, on periodic slabs. Learned potentials quenched any glass and proposed the poses and paths, and r²SCAN+rVV10 refined the lowest, so it gives the structures, bond lengths and charges. The other functionals' energies are single points on those structures, with hybrids only where the slab has a gap. A lower pose or path may exist, and only a few sorts of first reaction were searched.", "known_errors": "Such calculations failed our test of whether they predict a measured selectivity. A kinetic rule, which we fixed beforehand, turned their energies into a call of growth on one surface, on the other, or with no selectivity. It was right for 22 of 50 published cases (44%), where always saying “no selectivity” is right for 25. Of the 25 selective cases it got 6 and had 3 backwards, and it called 9 of the other 25 selective. Where all the functionals agreed it was right for 19 of 38. On 24 further cases it got 11, as does that same guess. This tests the slabs, the energies and that rule together, and says nothing of any one energy's accuracy. The simpler comparisons of rates that are given here weren't tested themselves, and neither they nor the methods' agreement should be read as a forecast of whether or where a film grows. Each surface is one small, ideal patch, which is taken to stay as it is. A rate is that of the most reactive site that was found, however scarce, so a face with few such sites can seem as reactive as one with many. Steps, grain boundaries, dirt, later reactions, the precursor's decomposition in the gas and the growth of nuclei are left out, so a ratio of first steps' rates isn't a film's selectivity. This method's transition states missed our check against measurements: r²SCAN+rVV10 put 18 of 19, mostly of small molecules on silicon and metals, lower against the gas than experiments do, and was off by 0.38 eV on average (76% of their mean size, or 3.7 decades in a rate at 250 °C), and rev-vdW-DF2 by 0.30 eV (59%). A second check judged r²SCAN+rVV10's mean errors by pass marks that we fixed beforehand. Its measurements are mostly of small molecules, and its desorptions mostly of weakly bound ones, near 200 K. The 55 free-energy barriers to desorption from metals were 22% off, mostly too high, which passes, but is no better than guessing one value for all (rev-vdW-DF2 was 30% off, mostly too low, and misses). Without Au and Ag r²SCAN+rVV10's error is 32%, which would miss. The 31 on bare oxides and graphite were 18% off, which passes (rev-vdW-DF2 was 29% off, and misses). The 20 prefactors of desorption were 1.5 decades off, mostly too high, which only just passes, but is no better than guessing one value for all. The 16 free-energy barriers to a first reaction on metals were 26% off, mostly too low, which misses (rev-vdW-DF2 was 26% off, mostly too low, and misses). The 14 free-energy barriers to a layer's decomposition on metals were 51% off, mostly too high, which misses, and is no better than guessing one value for all (rev-vdW-DF2 was 50% off, and misses). The worst was four times too high, in a perfect layer that left its fragments no free site, and 3 more layers gave no value. The 10 chances that a precursor reacts at a collision were 4.2 decades off, too high in 8, which misses, and is no better than guessing one value for all (rev-vdW-DF2 was 4.0 decades off, too high in 8, and misses). About half of those references are our estimates from the dose that saturates a face, whereas the calculation is for its best site. The 12 chances that H₂ or CH₄ reacts at a collision with a metal were 1.6 decades off, too high in 12, which passes (rev-vdW-DF2 was 1.0 decades off, too high in 10, and passes). The 43 full layers' densities were 27% off, which misses. On metals the outcome was right for 42 of 43 molecules that react on heating, and 18 of 27 that leave whole, which misses. Another 5 of its slowest cases hadn't ended. No rate was checked for a precursor of Mo, Ru or Hf, on a native oxide, or for any precursor on a layer. The Ta₂O₅ slab isn't in its lowest form. The values here count from the slab as it was prepared, unless they say otherwise.", "definitions": "Energies are electronic ones, in eV, with no zero-point term. A binding energy, a top and a reaction energy count from the surface and the molecule apart, and are negative where they lie lower. A reaction's top is its highest saddle, or what stands in for one, and its products may lie higher still. Its barrier is that top above the whole molecule's bound state, as it's given. No barrier was searched between that state and the gas or a path's start, so the desorption barrier is taken as the binding's size. A reaction's values are those of the site where its path was followed, and its product may lie lower at another. A table of the fastest reaction's rates takes each method's own fastest at each temperature. Where an earlier saddle is given, though, it does lie between the gas and the bound state, and the top is the highest after it. A star marks what is bound to the surface, and ·H a molecule or ligand that has taken up a hydrogen.", "rates": {"about": "Rates are by transition-state theory, from each named method's energies on r²SCAN+rVV10's structures, with a value for each temperature. The spread is the range of the methods' logarithms. rev-vdW-DF2 and optB88-vdW are close kin, so their agreement shows little. Gases are ideal, with their translation, rigid rotation, symmetry number and spin. Calculated vibrations are r²SCAN+rVV10's harmonic ones, of the whole molecule and of the surface's light atoms that it engages. A small imaginary one counts as real, and any under 50 cm⁻¹ is raised to that. Estimated vibrations come from a rule of ours, which turns a gas's rigid motions into soft vibrations and is fitted to calculated ones, so their prefactors are only typical ones. On 919 calculated states, most of them outside that fit, it misses the free energy's thermal part by 12% on average (about 13-fold in a rate at 280 °C), and by far more with bulky ligands, so it's shifted to match a like calculated state where there is one. Where H₂ meets a precursor's fragment, the estimate for a top or an added product is instead the median of the like calculated ones, which misses those by 7% on average. Every site is taken to cover 0.2 nm², to match the calculated one, to ignore its neighbours and to trap each molecule that strikes it while it's empty. Desorption follows from that by detailed balance. Where an earlier saddle lies between the gas and the bound molecule, desorption has to cross that too. “At once” marks a constant over kT/h, about 10¹³ s⁻¹, where this theory fails and no spread is given. A reaction's rate is how fast an unreacted site is converted for good, if that were its only reaction. A product can fall back until its by-product leaves, or until a further step uses it up, which is assumed to take a second. Only the time that a site spends unreacted is counted, so a rate can exceed that step's. A reaction with no barrier, whose product lies below the bound molecule, is taken straight from the gas, with no wait as that molecule, so its rate is an upper limit. An H atom that splits off an arriving molecule on a metal is assumed not to return. The rate includes the wait for a molecule, so it can't exceed the collisions, and methods that all reach that limit may still differ on the barrier. Tunnelling, other conformers and a weakly bound molecule's free gliding are left out, so the spread isn't the whole error. These are single steps on an ideal face, and not rates of growth.", "celsius": [250, 400, 550], "pressures_Pa": {"precursor": 10, "co-reactant": 100}}, "surfaces": {"Mo(110)": {"is": "bare Mo(110)", "work_function_eV": {"r²SCAN+rVV10": 4.74}}, "Ta₂O₅": {"is": "amorphous Ta₂O₅ with 4.7 OH per nm²", "note": "This is one patch of 1.3 nm² of one glass, whose sites differ from each other and from other patches'.", "slab's_band_edges_from_the_vacuum_eV": {"r²SCAN+rVV10": {"highest_filled": -6.63, "lowest_empty": -2.87}, "HSE06-D3(BJ)": {"highest_filled": -7.41, "lowest_empty": -2.54}}}}, "precursor_on_the_clean_surfaces": {"Mo(110)": {"cell": "1.12 nm², 64 atoms before the gas, 3×3 k-points and 540 eV", "doubts": ["Some of these results are doubtful; see the notes after them."], "whole_molecule": {"held_by": "4 bonds between its Mo and the face's Mo, 4 bonds between its O and the face's Mo and 5 bonds between its Cl and the face's Mo", "shortest_distances_Å": {"its Mo to the face's Mo": 2.39, "its O to the face's Mo": 1.91, "its Cl to the face's Mo": 2.51}, "its_most_stretched_bond": "Mo–Cl, by 27%", "bader_charge_of_the_bound_molecule_e": -2.42, "binding_energy_eV": {"r²SCAN+rVV10": -5.06, "rev-vdW-DF2": -4.54, "optB88-vdW": -4.52, "spread": "0.54 eV (11%)"}, "vibrations": "calculated"}, "fastest_reaction_by_r²SCAN+rVV10_at_400_C": {"equation": "MoO₂Cl₂ → MoO₂Cl* + Cl*", "doubts": ["Some of these results are doubtful; see the notes after them."], "sort": "scission of its Mo–Cl bond", "bader_charge_of_the_gas's_atoms_at_its_end_e": -2.71, "vibrations": "calculated", "notes_on_the_results": {"doubts": ["No barrier was found on the path to its product, so its rate is an upper limit.", "Its reaction energy is that of a lower form of the product, to which no way was calculated."]}}, "log10_rate_of_the_fastest_reaction_per_site_per_second": {"r²SCAN+rVV10": [4.2, 4.2, 4.1], "rev-vdW-DF2": [4.2, 4.2, 4.1], "optB88-vdW": [4.2, 4.2, 4.1], "spread": [0.0, 0.0, 0.0]}, "other_reactions": [{"equation": "MoO₂Cl₂ → MoOCl* + O* + Cl*, in which further bonds part too", "doubts": ["Some of these results are doubtful; see the notes after them."], "notes_on_the_results": {"doubts": ["Another proposed path, which might be lower, came to nothing in DFT.", "One of its bonds parts where no saddle was located, so its saddle is that of another stage.", "Bonds other than its own changed too, and the energies include that."]}}], "notes_on_the_results": {"doubts": ["The bound molecule has a bond far longer than in the gas (Mo–Cl, by 27%), so it's only loosely called whole.", "The single point of the bound molecule has a force of 0.18 eV/Å, where the run that made its structure had 0.02. That run had no spin, and the single point has moments."]}}}, "co_reactant_on_the_clean_surface": {"Mo(110)": {"cell": "1.12 nm², 64 atoms before the gas, 3×3 k-points and 510 eV", "whole_molecule": {"held_by": "2 bonds between its H and the face's Mo", "shortest_distances_Å": {"its H to the face's Mo": 1.88}, "its_most_stretched_bond": "H–H, by 17%", "bader_charge_of_the_bound_molecule_e": -0.17, "binding_energy_eV": {"r²SCAN+rVV10": -0.5, "rev-vdW-DF2": -0.4, "optB88-vdW": -0.35, "spread": "0.15 eV (30%)"}, "vibrations": "calculated", "desorption": {"log10_prefactor_per_second_at_400_C": 14.4, "log10_rate_constant_per_second": {"r²SCAN+rVV10": [10.2, 11.2, 11.7], "rev-vdW-DF2": [11.1, 11.9, 12.3], "optB88-vdW": [11.6, 12.3, 12.6], "spread": [1.4, 1.1, 0.9]}}}, "fastest_reaction_by_r²SCAN+rVV10_at_400_C": {"equation": "H₂ → H* + H*", "doubts": ["Some of these results are doubtful; see the notes after them."], "sort": "scission of its H–H bond", "lengths_at_its_top_Å": {"H–H, parting": 1.06}, "bader_charge_of_the_gas's_atoms_at_its_end_e": -0.98, "barrier_eV": {"r²SCAN+rVV10": 0.05, "rev-vdW-DF2": 0.07, "optB88-vdW": 0.08, "spread": "0.03 eV"}, "top_eV": {"r²SCAN+rVV10": -0.45, "rev-vdW-DF2": -0.34, "optB88-vdW": -0.27, "spread": "0.18 eV (40%)"}, "reaction_energy_eV": {"r²SCAN+rVV10": -1.62, "rev-vdW-DF2": -1.41, "optB88-vdW": -1.33, "spread": "0.29 eV (18%)"}, "vibrations": "calculated", "log10_prefactor_per_second_at_400_C": 13.0, "notes_on_the_results": {"doubts": ["By r²SCAN+rVV10 at 400 °C its H could return within a second, so its rate holds only if that H is carried off."]}}, "log10_rate_of_the_fastest_reaction_per_site_per_second": {"r²SCAN+rVV10": [6.2, 6.2, 6.1], "rev-vdW-DF2": [6.2, 6.1, 6.0], "optB88-vdW": [6.2, 6.0, 5.9], "spread": [0.0, 0.2, 0.2]}}}, "co_reactant_on_what_the_precursor_leaves_at_250_C": {"Ta₂O₅": {"the_fragment": "It's the product of O–H* + MoO₂Cl₂ → O–MoO₂Cl* + HCl. The fragment is taken as given. By r²SCAN+rVV10 at 250 °C and 10 Pa it forms at 10^4.2 s⁻¹ for each site. That first reaction has doubts of its own. An atom that is called the face's may be the fragment's.", "cell": "1.27 nm², 105 atoms before the gas, 1×1 k-points and 540 eV", "doubts": ["Some of these results are doubtful; see the notes after them."], "whole_molecule": {"held_by": "no bond or hydrogen bond, going by distances", "shortest_distances_Å": {"its H to the face's H": 2.05}, "bader_charge_of_the_bound_molecule_e": 0.01, "binding_energy_eV": {"r²SCAN+rVV10": -0.06, "rev-vdW-DF2": -0.06, "optB88-vdW": -0.07, "HSE06-D3(BJ)": -0.09, "ωB97M-V": -0.05, "spread": "0.04 eV"}, "vibrations": "calculated", "desorption": {"log10_rate_constant_per_second": {"r²SCAN+rVV10": ["at once", "at once", 13.2], "rev-vdW-DF2": ["at once", "at once", 13.2], "optB88-vdW": ["at once", "at once", 13.2], "HSE06-D3(BJ)": ["at once", 13.1, 13.0], "ωB97M-V": ["at once", "at once", "at once"]}}}, "fastest_reaction_by_r²SCAN+rVV10_at_400_C": {"equation": "MoO₂Cl* + H₂ → MoHO₂* + HCl", "sort": "transfer of its hydrogen to the fragment's Cl", "lengths_at_its_top_Å": {"H–H, parting": 0.99, "H–Cl, forming": 1.56, "Mo–H, forming": 1.85}, "barrier_eV": {"r²SCAN+rVV10": 1.37, "rev-vdW-DF2": 1.43, "optB88-vdW": 1.48, "HSE06-D3(BJ)": 1.43, "ωB97M-V": 1.58, "spread": "0.21 eV (15%)"}, "top_eV": {"r²SCAN+rVV10": 1.32, "rev-vdW-DF2": 1.37, "optB88-vdW": 1.41, "HSE06-D3(BJ)": 1.34, "ωB97M-V": 1.52, "spread": "0.20 eV (15%)"}, "desorption_barrier_of_the_by_product_eV": {"r²SCAN+rVV10": 0.41, "rev-vdW-DF2": 0.36, "optB88-vdW": 0.4, "HSE06-D3(BJ)": 0.41, "ωB97M-V": 0.23, "spread": "0.18 eV (44%)"}, "vibrations": "calculated", "log10_prefactor_per_second_at_400_C": 10.1}, "log10_rate_of_the_fastest_reaction_per_site_per_second": {"r²SCAN+rVV10": [-9.7, -6.8, -5.0], "rev-vdW-DF2": [-10.2, -7.2, -5.3], "optB88-vdW": [-10.6, -7.6, -5.6], "HSE06-D3(BJ)": [-9.9, -7.0, -5.1], "ωB97M-V": [-11.7, -8.4, -6.3], "spread": [2.0, 1.6, 1.3]}, "other_reactions": [{"equation": "MoO₂Cl* + H₂ → MoHOCl(OH)*", "r²SCAN+rVV10": {"top_eV": 1.4, "reaction_energy_eV": 0.22}, "notes_on_the_results": {"doubts": ["At 400 °C its product mostly falls back."]}}], "notes_on_the_results": {"doubts": ["D3's coefficients for Mo switch near these structures, by a step of about 0.08 eV for each such atom, so HSE06-D3(BJ)'s values are less sure."]}}}, "run_times": {"about": "Measured hours of all the calculations that this pair draws on, most of which other records share. A card is a GPU.", "programs": ["dft", "dft", "PET-MAD-S 1.6.0", "simple-dftd3 1.7"], "r²SCAN+rVV10": {"core_hours": 305.89}, "rev-vdW-DF2": {"core_hours": 22.33}, "optB88-vdW": {"core_hours": 21.49}, "HSE06-D3(BJ)": {"core_hours": 41.01, "card_hours": 0.06}, "ωB97M-V": {"core_hours": 106.53, "card_hours": 0.13}, "searches, and other runs": {"core_hours": 155.53, "card_hours": 0.14}}}